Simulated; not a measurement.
{"formula": "Ba2AgUS5", "space_group": "Cmc2_1", "property": "magnetic ground state among collinear orders", "method": {"name": "r²SCAN+rVV10", "program": "dft", "known_error": "On compounds of Ce, Yb and the actinides in our tests, it told rightly whether a magnet has a net moment or is an antiferromagnet in 29 of 41, and gave moments to 30 of 43 that have no magnetic order. Its competing phases and elements may have used any of our builds. Put on one zero, their energies agreed within 0.13 meV per atom in nine of ten, but about one magnetic run in fifty ended in another state."}, "notes": ["The moments are spins alone, and a site's is that within a sphere whose radius is about 0.4 of its atom's shortest bond.", "A label such as S2 counts that element's sites, in the structure's order.", "The values with spin–orbit coupling rest on a further run, with no atom moved and the spins started along c. All the others leave it out. A small change in an actinide's spin doesn't show that the coupling matters little.", "A partly filled 5f shell has several states in r²SCAN, and a calculation can end in one that is up to 0.1 eV per atom above the lowest, with another gap and another ranking of the magnetic orders.", "The moments on uranium are the spins alone, without the orbital moment, which opposes the spin and is usually as large or larger. The real moments on uranium, and their order, may be quite different, or they may vanish.", "r²SCAN puts the filled 5f levels of uranium too high and the empty ones too low, so the real gap may be much wider than r²SCAN's.", "With spin–orbit coupling a gap in r²SCAN+rVV10 is usually too narrow, so it needn't be nearer the real one than the gap without."], "caution": "Some of these results are doubtful; see the notes after them.", "values": {"magnetic_order": "antiferromagnetic", "kind_of_order_is_decided_in_this_method": true, "net_moment_μB_per_formula_unit": 0.0, "site_moments_μB": {"U": [1.21, -1.21], "S2": [0.06, -0.06], "S5": [0.08, -0.08]}, "with_spin_orbit": {"sizes_of_spin_moments_μB": {"U": 1.08}}, "without_it_on_the_same_k_points": {"sizes_of_spin_moments_μB": {"U": 1.21}}}, "structure": {"cell": {"a": 4.165, "b": 17.827, "c": 12.699}, "sites": [["Ag", "4a", 0, 0.0567, 0], ["Ba", "4a", 0, 0.379, 0.1271], ["Ba", "4a", 0, 0.3932, 0.7533], ["U", "4a", 0, 0.2962, 0.426], ["S", "4a", 0, 0.0031, 0.6739], ["S", "4a", 0, 0.1524, 0.4369], ["S", "4a", 0, 0.1998, 0.064], ["S", "4a", 0, 0.2131, 0.7903], ["S", "4a", 0, 0.4357, 0.3898]], "relaxed_in": "r²SCAN+rVV10", "starting_structure": "a calculated one from the Alexandria database"}, "ground_state": {"method": "r²SCAN+rVV10", "program": "dft", "energy_above_hull_meV_per_atom": 23}, "notes_on_the_results": {"notes": ["By their coarse meshes of k-points, the list's energies can be several meV off.", "Spins are opposed in all of the U–U pairs at 4.17 Å. The spins form (110) layers 1.6 to 2.4 Å apart, two up and two down.", "This is the lowest state found from eight collinear starts. The list's distances and energies, per U, are from rougher runs with fewer k-points, on the structure relaxed from parallel spins. With the full k-points, and relaxed only where that promised a gain, this state lies 5.4 meV per U below parallel spins. Relaxing this order promised next to no gain, so its structure is the one to which the parallel start relaxed. The list leaves out further states, from +93 up.", "The ground state's band edges weren't searched for again with spin–orbit coupling, so its gap with that may be too wide."]}}